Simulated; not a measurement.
{"formula": "Ti2GeC", "space_group": "P6_3/mmc", "property": "formation and cohesive energy", "units": {"formation energy": "eV per atom", "cohesive energy": "eV per atom"}, "notes": ["These energies are for 0 K, without zero-point motion, and without spin–orbit coupling unless their method names it.", "The starting structure is a calculated one from the Materials Project, with 8 atoms in the primitive cell.", "A method without structure_from relaxed the crystal itself. Its time sums all of its runs on this crystal, with any search of magnetic orders. A method with structure_from starts from that ground state, whose runs its time leaves out, and so does one with relaxed_again_from, which then relaxes the crystal by its own method. Runs on elements and free atoms, which many crystals share, are mostly left out too. Machines differ, so like runs' times can differ severalfold. K-points are counted before symmetry."], "calculated": {"the local density approximation": [{"method": "LDA", "program": "our DFT code", "notes": ["Its PAW files were made for PBE, and in tests two programs' LDA formation energies typically differed by 0.01 eV per atom, and by 0.02 in oxides."], "values": {"formation energy": -0.917}, "vCPU_hours": 0.086, "longest_run": "Our DFT code, LDA single point with band energies (8 atoms, 507 k-points, bands at 216 k-points): 20 s on 4 vCPUs (AMD EPYC)"}], "GGAs": [{"method": "BLYP", "program": "our DFT code", "values": {"formation energy": -0.729}, "vCPU_hours": 0.098, "longest_run": "Our DFT code, BLYP single point with band energies (8 atoms, 441 k-points, bands at 164 k-points): 20 s on 4 vCPUs (AMD EPYC)"}, {"method": "PBE", "program": "our DFT code", "values": {"formation energy": -0.822}, "vCPU_hours": 0.096, "longest_run": "Our DFT code, PBE single point with band energies (8 atoms, 507 k-points, bands at 164 k-points): 21 s on 4 vCPUs (AMD EPYC)"}, {"method": "PBEsol", "program": "our DFT code", "values": {"formation energy": -0.899}, "vCPU_hours": 0.082, "longest_run": "Our DFT code, PBEsol single point with band energies (8 atoms, 507 k-points, bands at 164 k-points): 19 s on 4 vCPUs (AMD EPYC)"}, {"method": "revPBE", "program": "our DFT code", "values": {"formation energy": -0.789}, "vCPU_hours": 0.081, "longest_run": "Our DFT code, revPBE relaxation (8 atoms, 1,024 k-points, 5 steps): 20 s on 4 vCPUs (AMD EPYC)"}, {"method": "RPBE", "program": "our DFT code", "values": {"formation energy": -0.777}, "vCPU_hours": 0.08, "longest_run": "Our DFT code, RPBE relaxation (8 atoms, 1,024 k-points, 5 steps): 20 s on 4 vCPUs (AMD EPYC)"}], "GGAs with dispersion forces": [{"method": "BEEF-vdW", "program": "VASP 6.6.1", "values": {"formation energy": -0.782}}, {"method": "optB86b-vdW", "program": "VASP 6.6.1", "values": {"formation energy": -0.888}}, {"method": "optB88-vdW", "program": "VASP 6.6.1", "values": {"formation energy": -0.863}}, {"method": "PBE+D3", "program": "our DFT code", "values": {"formation energy": -0.879}, "vCPU_hours": 0.096, "longest_run": "Our DFT code, PBE+D3 single point with band energies (8 atoms, 507 k-points, bands at 164 k-points): 19 s on 4 vCPUs (AMD EPYC)"}, {"method": "rev-vdW-DF2", "program": "VASP 6.6.1", "values": {"formation energy": -0.876}}, {"method": "revPBE+D3", "program": "our DFT code", "values": {"formation energy": -0.91}, "vCPU_hours": 0.097, "longest_run": "Our DFT code, revPBE+D3 single point with band energies (8 atoms, 507 k-points, bands at 174 k-points): 18 s on 4 vCPUs (AMD EPYC)"}, {"method": "rVV10", "program": "VASP 6.6.1", "values": {"formation energy": -0.752}}, {"method": "vdW-DF-cx", "program": "VASP 6.6.1", "values": {"formation energy": -0.917}}, {"method": "vdW-DF2", "program": "VASP 6.6.1", "values": {"formation energy": -0.66}}, {"method": "vdW-DF3-opt2", "program": "VASP 6.6.1", "values": {"formation energy": -0.881}}], "meta-GGAs": [{"method": "LAK", "program": "VASP 6.6.1", "values": {"formation energy": -0.767}, "notes_on_the_results": {"notes": ["Its formation energy is from ω-Ti (space group P6/mmm, ferrimagnetic in LAK, unlike the real metal; LAK puts this form 16 meV per atom lower than hcp Ti), Ge (space group Fd-3m) and graphite (space group P6_3/mmc)."]}}, {"method": "MS2", "program": "VASP 6.6.1", "values": {"formation energy": -0.881}}, {"method": "OFR2", "program": "VASP 6.6.1", "notes": ["In our tests this functional took one or more elements, which it isn't run on, to energies that seem too low by over 0.1 eV per atom. A compound could do the same."], "values": {"formation energy": -0.905}}, {"method": "revTPSS", "program": "VASP 6.6.1", "notes": ["In our tests this functional took one or more elements, which it isn't run on, to energies that seem too low by over 0.1 eV per atom. A compound could do the same."], "values": {"formation energy": -0.942}}, {"method": "r²SCAN", "program": "our DFT code", "values": {"formation energy": -0.888, "cohesive energy": 6.1}, "vCPU_hours": 0.064, "longest_run": "Our DFT code, r²SCAN relaxation (8 atoms, 1,024 k-points, 4 steps): 10 s on 4 vCPUs (Intel Xeon 6975P-C)", "notes_on_the_results": {"notes": ["Its formation energy is from ω-Ti (space group P6/mmm, lower in r²SCAN than its usual form), Ge (space group Fd-3m) and graphite (space group P6_3/mmc)."]}}, {"method": "r²SCAN", "program": "VASP 6.6.1", "values": {"formation energy": -0.891, "cohesive energy": 6.1}, "notes_on_the_results": {"notes": ["Its formation energy is from ω-Ti (space group P6/mmm, lower in r²SCAN than its usual form), Ge (space group Fd-3m) and graphite (space group P6_3/mmc)."]}}, {"method": "r²SCAN+D3", "program": "our DFT code", "values": {"formation energy": -0.915}, "vCPU_hours": 0.11, "longest_run": "Our DFT code, r²SCAN+D3 single point with band energies (8 atoms, 507 k-points, bands at 164 k-points): 17 s on 4 vCPUs (AMD EPYC)"}, {"method": "r²SCAN+D4", "program": "our DFT code", "values": {"formation energy": -0.912}, "vCPU_hours": 0.14, "longest_run": "Our DFT code, r²SCAN+D4 single point with band energies (8 atoms, 507 k-points, bands at 164 k-points): 21 s on 4 vCPUs (AMD EPYC)"}, {"method": "r²SCAN+rVV10", "program": "our DFT code", "values": {"formation energy": -0.917, "cohesive energy": 6.32}, "vCPU_hours": 0.13, "longest_run": "Our DFT code, r²SCAN+rVV10 single point (8 atoms, 1,024 k-points): 11 s on 4 vCPUs (AMD EPYC)", "notes_on_the_results": {"notes": ["Its formation energy is from ω-Ti (space group P6/mmm, lower in r²SCAN+rVV10 than its usual form), Ge (space group Fd-3m) and graphite (space group P6_3/mmc)."]}}, {"method": "SCAN", "program": "VASP 6.6.1", "values": {"formation energy": -0.91}, "notes_on_the_results": {"notes": ["Its formation energy is from ω-Ti (space group P6/mmm, ferrimagnetic in SCAN, unlike the real metal; SCAN puts this form 27 meV per atom lower than hcp Ti), Ge (space group Fd-3m) and graphite (space group P6_3/mmc)."]}}], "hybrid functionals": [{"method": "HSE06", "program": "our DFT code", "values": {"formation energy": -0.901}, "vCPU_hours": 1.4, "longest_run": "Our DFT code, HSE06 relaxation (8 atoms, 128 k-points, 5 steps): 2.0 min on 16 vCPUs (AMD EPYC)", "notes_on_the_results": {"notes": ["Its formation energy is from ω-Ti (space group P6/mmm, ferrimagnetic in the lowest state that our search found in HSE06, unlike the real metal; HSE06 puts this form 38 meV per atom lower than hcp Ti), Ge (space group Fd-3m) and graphite (space group P6_3/mmc)."]}}, {"method": "HSE06+D3", "program": "our DFT code", "values": {"formation energy": -0.98}, "vCPU_hours": 1.2, "longest_run": "Our DFT code, HSE06+D3 relaxation (8 atoms, 128 k-points, 7 steps): 2.4 min on 16 vCPUs (Intel Xeon)", "notes_on_the_results": {"notes": ["Its formation energy is from ω-Ti (space group P6/mmm, ferrimagnetic in the lowest state that our search found in HSE06+D3, unlike the real metal; HSE06+D3 puts this form 37 meV per atom lower than hcp Ti), Ge (space group Fd-3m) and graphite (space group P6_3/mmc)."]}}, {"method": "HSEsol", "program": "our DFT code", "values": {"formation energy": -0.959}, "vCPU_hours": 1.4, "longest_run": "Our DFT code, HSEsol single point (8 atoms, 128 k-points, spin-polarised): 95 s on 16 vCPUs (Intel Xeon)", "notes_on_the_results": {"notes": ["Its formation energy is from ω-Ti (space group P6/mmm, ferrimagnetic in the lowest state that our search found in HSEsol, unlike the real metal; HSEsol puts this form 27 meV per atom lower than hcp Ti), Ge (space group Fd-3m) and graphite (space group P6_3/mmc)."]}}, {"method": "r²SCAN0", "program": "our DFT code", "values": {"formation energy": -0.894}, "vCPU_hours": 1.2, "longest_run": "Our DFT code, r²SCAN0 single point (8 atoms, 128 k-points, spin-polarised): 92 s on 16 vCPUs (Intel Xeon)", "notes_on_the_results": {"notes": ["Its formation energy is from ω-Ti (space group P6/mmm, ferrimagnetic in the lowest state that our search found in r²SCAN0, unlike the real metal; r²SCAN0 puts this form 99 meV per atom lower than hcp Ti), Ge (space group Fd-3m) and graphite (space group P6_3/mmc)."]}}, {"method": "r²SCANh", "program": "our DFT code", "values": {"formation energy": -0.897}, "vCPU_hours": 3.7, "longest_run": "Our DFT code, r²SCANh single point (8 atoms, 128 k-points, spin-polarised): 5.2 min on 16 vCPUs (Intel Xeon)", "notes_on_the_results": {"notes": ["Its formation energy is from ω-Ti (space group P6/mmm, ferrimagnetic in the lowest state that our search found in r²SCANh, unlike the real metal; r²SCANh puts this form 41 meV per atom lower than hcp Ti), Ge (space group Fd-3m) and graphite (space group P6_3/mmc)."]}}]}, "without_a_value": [{"methods": ["AM05 in VASP"], "why": "It ran, and gave no value of this that we count. Its report says: Elemental C couldn't be calculated in AM05, so there is no formation energy."}]}